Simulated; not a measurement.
{"formula": "Pr2SiO4(CO3)", "space_group": "P-1", "property": "relaxed structure and formation energy", "method": {"name": "r²SCAN", "program": "our DFT code", "known_error": "On compounds of trivalent lanthanides with 4f in the core in our tests, it missed measured volumes by 1.5% and five formation enthalpies by 0.1 eV per atom on average. Its competing phases and elements may have used any of our builds. Put on one zero, their energies agreed within 0.13 meV per atom in nine of ten, but about one magnetic run in fifty ended in another state."}, "notes": ["A learned potential took the relaxation's first steps, and DFT finished it. No distortion of lower symmetry was looked for, except any that an order of spins or orbitals brings, so the crystal may be unstable against one.", "The hull is built from a list of measured and predicted phases of these elements, in the same method. Most of those were relaxed by a learned potential and then loosely by DFT, which in a few left the potential's cell as it was.", "A label such as Pr1 counts that element's sites, in the structure's order.", "Our list of phases has no other structure of this formula, so none was compared.", "Pr is calculated as trivalent, with its 4f electrons held in the core, so their moment and levels are left out. Its PAW file is pslibrary's, regenerated with an added f projector that was set by agreement with VASP.", "Holding 4f in the core leaves false steps in formation energy from one lanthanide to the next. In our tests against measurement, and relative to La₂O₃, the sesquioxides in plain r²SCAN are bound too weakly by 0.4 eV for each Pr, 0.25 for Nd and 0.1 for Sm, and too strongly by up to 0.1 for Tb to Er and 0.2 for Tm. Gd's and Lu's, with 4f in the valence, are 0.15 and 0.2 too weak on that scale. The steps are smaller in alloys. The energy above the hull mostly cancels these steps. A frozen 4f shell overstates the lanthanides' contraction. In our r²SCAN tests against measured cells, insulators' volumes were typically 2% too large with Pr or Nd and 1 to 2% too small with Dy to Tm, against 0.5% too large with Y, La or Lu. Pr's filled 4f level can really lie above the anions' bands, and narrow the gap greatly. Pr₂O₃'s measured optical gap is 3.9 eV (quoted by Boust et al., arXiv:2110.00400), while in our test HSE06 gave 5.3 with Pr's 4f shell frozen.", "The gap in r²SCAN is usually too narrow, unless a real 4f level lies inside it."], "values": {"formation_energy_eV_per_atom": -3.042, "energy_above_hull_meV_per_atom": 0, "band_gap_eV": 5.08, "gap_is_direct": false, "least_direct_gap_eV": 5.15, "density_g_per_cm3": 5.23, "volume_Å3_per_atom": 12.52, "magnetic_order_without_4f_moments": "none", "dimensions_of_bonding": 3, "is_polar": false, "nearest_neighbours_Å": {"C–O": 1.28, "Si–O": 1.62, "Pr–O": 2.42}, "neighbours": {"Pr1": "9 O (7 at 2.42 to 2.55 and 2 at 2.86 to 3.10 Å) [1 more O at 3.54 Å]", "Pr2": "8 O at 2.42 to 2.60 Å", "Si": "4 O at 1.62 to 1.66 Å [SiO₄ tetrahedron, angles 103 to 114°]", "C": "3 O (2 at 1.28 and 1 at 1.29 Å)", "O1 and O5": "1 Si at 1.63 to 1.65 Å and 3 Pr (2 at 2.44 to 2.51 and 1 at 2.86 to 3.10 Å)", "O2, O4 and O7": "1 C at 1.28 to 1.29 Å and 2 Pr at 2.42 to 2.60 Å", "O3": "1 Si at 1.66 Å and 3 Pr (1 at 2.51, 1 at 2.53 and 1 at 2.54 Å)", "O6": "1 Si at 1.62 Å and 2 Pr at 2.42 and 2.43 Å"}, "shortest_distances_of_other_pairs_Å": {"Pr–Si": 3.18, "Pr–C": 3.32, "Pr–Pr": 3.63, "Si–Si": 3.78}, "lowest_mixture_of_other_formulas": [{"formula": "Pr2(CO3)3", "space_group": "I2_13", "share_of_atoms": 0.424, "formation_energy_eV_per_atom": -2.413, "structure_is_by_analogy": true}, {"formula": "Pr2Si2O7", "space_group": "P2_1/c", "share_of_atoms": 0.333, "formation_energy_eV_per_atom": -3.423, "structure_is_from": "the Materials Project"}, {"formula": "Pr2SiO5", "space_group": "P2_1/c", "share_of_atoms": 0.242, "formation_energy_eV_per_atom": -3.523, "structure_is_by_analogy": true}], "energy_above_that_mixture_meV_per_atom": -24}, "structure": {"cell": {"a": 6.685, "b": 6.711, "c": 6.952, "alpha": 94.14, "beta": 117.47, "gamma": 91.15}, "sites": [["Pr", "2i", 0.215, 0.3639, 0.2895], ["Pr", "2i", 0.2479, 0.0968, 0.7907], ["Si", "2i", 0.2495, 0.8509, 0.2725], ["C", "2i", 0.3184, 0.5966, 0.7669], ["O", "2i", -0.0144, 0.2795, 0.8983], ["O", "2i", 0.1764, 0.7263, 0.7539], ["O", "2i", 0.1627, 0.0203, 0.3983], ["O", "2i", 0.2402, 0.4233, 0.6603], ["O", "2i", 0.3684, 0.9702, 0.1526], ["O", "2i", 0.4059, 0.6919, 0.4322], ["O", "2i", 0.4694, 0.3628, 0.1185]], "relaxed_in": "r²SCAN", "before_relaxation": {"source": "a guess, made by putting other elements into another crystal's structure, and relaxing or resizing it with learned potentials", "space_group": "P-1", "cell": {"a": 6.685, "b": 6.742, "c": 6.92, "alpha": 95.59, "beta": 116.52, "gamma": 91.89}, "sites": [["Pr", "2i", 0.2363, 0.3386, 0.3017], ["Pr", "2i", 0.2509, 0.0891, 0.7939], ["Si", "2i", 0.2379, 0.846, 0.2626], ["C", "2i", 0.3054, 0.5938, 0.766], ["O", "2i", 0.0069, 0.2579, 0.9223], ["O", "2i", 0.1614, 0.7194, 0.7499], ["O", "2i", 0.1647, 0.0141, 0.407], ["O", "2i", 0.2359, 0.4148, 0.665], ["O", "2i", 0.3714, 0.9733, 0.1595], ["O", "2i", 0.3824, 0.6808, 0.4085], ["O", "2i", 0.4837, 0.3534, 0.1218]]}}, "notes_on_the_results": {"notes": ["Through its 9 O, Pr1 shares a face with 1 Pr, edges with 4 Pr and 2 Si, and corners with 2 Pr, 2 Si and 3 C. Through its 8 O, Pr2 shares a face with 1 Pr, edges with 4 Pr and 1 Si, and corners with 2 Pr, 3 Si and 3 C. Through its 4 O, Si shares edges with 3 Pr, and corners with 5 Pr. Through its 3 O, C shares corners with 6 Pr.", "The formation energy is relative to double hcp Pr, diamond Si, graphite and O₂ molecules.", "No moments survive from a start with parallel spins.", "The band gap is indirect, from Γ to the zone-boundary point k = (0, 0.5, 0). The least direct gap lies at Γ. Here k is in the reciprocal axes of the conventional cell."]}, "run_times": {"relaxation_and_ground_state": ["The learned potential PET-OMat, first guess at the structure, which DFT may not use (22 atoms): 16 s on 4 vCPUs (AMD EPYC).", "Our DFT code, r²SCAN single point, 2 runs (22 atoms): 11 s (48 k-points, spin-polarised) and 18 s (150 k-points) on 16 vCPUs (Intel Xeon).", "Our DFT code, r²SCAN relaxation (22 atoms, 48 k-points, 7 steps): 12 s on 16 vCPUs (Intel Xeon).", "Our DFT code, r²SCAN single point with band energies, 2 runs (22 atoms, 48 k-points): 9 s (bands at 14 k-points) and 17 s (bands at 113 k-points) on 16 vCPUs (Intel Xeon).", "Together these used 19 vCPU-minutes."]}}